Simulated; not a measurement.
{"material": "amorphous SiO₂/largely crystalline HfO₂ with an oxide layer of 50% Nd and 50% W", "family": "dipole layers between amorphous silica and largely crystalline hafnia", "design": {"dopant": "W", "codopant": "Nd", "share": 50}, "added_cations_1e14_per_cm2": {"Nd": 3.63, "W": 3.63}, "method": "Learned potentials made this structure. NEP89 quenched the two films, and PET-MAD relaxed them, and then, with every mass set to 25 u, melted the middle of the stack at 5000 K, held it at 3200 K for 4.5 ps, cooled it to 1400 K in 9 ps and then to 100 K, and relaxed it. r²SCAN in our DFT code at 500 eV (PAW, Γ point, dipole correction) then relaxed it for up to 12 steps, towards 0.12 eV/Å. Atoms tagged 0 stayed where the potentials put them, and those tagged 2 moved as one body. The undoped stacks' and crystalline oxides' values were calculated beforehand in our DFT code, with the same PAW files. A threshold shift is the vacuum step of a blank, which is the same stack with a layer of HfO₂, less this stack's. The learned potential is poor for open 4f shells, so it melted La in place of Nd, and only the DFT relaxation tells the two apart. There Nd is trivalent, with its 4f electrons held in the core, so their levels are left out of the gap.", "check_against_measurements": "This method missed its check: for six elements, differences between mean shifts were 0.32 V off, where 0.25 was allowed and predicting no change gives 0.44. That supports a large change's direction, and not its size. The other quantities are unchecked. No measured shift was compared for Nd. No measured shift was compared for W.", "limits": "There is no silicon channel, gate metal or fixed charge, and the layer was put at the interface by hand. The potentials have no explicit long-range electrostatics. PET-MAD's energies favour large dipoles more than r²SCAN's do, so it probably exaggerates differences between layers. The slab's free faces can set its gap. The melt's height is fixed by an assumed volume for each oxide, which the added thickness mostly repeats.", "note": "This is one small glass. Its step scatters from glass to glass by 0.6 to 1.2 V, depending on the layer, so only the mean of many is a prediction. A state's shares are as our DFT code divides it among the atoms, and another division would give other shares.", "caution": "Some of these results are doubtful; see the notes after them.", "zero_of_the_shifts": "The blank only adds HfO₂ to HfO₂, which should shift nothing, yet its vacuum step lies 0.26 ± 0.05 V from that of the stack with no layer, for an unknown cause. So the zero of these shifts is unsure by about that much, and those from the blank were mostly more negative than the measured ones.", "threshold_shift_of_all_cells_V": {"mean": -0.322, "standard_error": 0.081, "cells": 128, "mean_from_the_stack_with_no_layer": -0.058}, "r2SCAN": {"vacuum_step_hafnia_less_silica_eV": -1.821, "slab_gap_eV": 3.402, "highest_filled_state_shares": {"Si": 0.0, "O": 0.93, "Hf": 0.05, "W": 0.0, "Nd": 0.02}, "lowest_empty_state_shares": {"Si": 0.01, "O": 0.37, "Hf": 0.05, "W": 0.56, "Nd": 0.02}, "threshold_shift_V": 0.277, "largest_force_left_eV_per_angstrom": 0.418, "dopants": {"Nd": {"effective_coordination_number": 5.65, "oxygen_bond_angstrom": 2.423, "share_of_its_oxygens_on_Si": 0.36, "share_of_its_oxygens_on_Hf": 0.48}, "W": {"effective_coordination_number": 3.91, "oxygen_bond_angstrom": 1.792, "share_of_its_oxygens_on_Si": 0.0, "share_of_its_oxygens_on_Hf": 0.5}}, "Si_O_Si_bridges": 44, "oxygens_on_one_Si": 8, "O_O_bonds": 0}, "structure_from_the_learned_potentials": {"cell_angstrom": [10.5, 10.5, 30.0], "elements": "Si O Si Si Si O O O O Si O O Si O O O O O Si O O Si O O Si Si O Si O Si O O O O Si O O Si O Si O O O Si Si O Si Si Si O Si O O O Si O O O O O O O O Si O O O O O Si O O Hf O Hf O O O O O O Hf O O O Hf Hf O Hf O O Hf Hf Hf O O Hf O Hf O O Hf Hf Hf O Hf O O O Hf O O Hf Hf Hf O O O O O O Hf O O Hf O O O O O O O O O O Hf O O Hf Hf O O O O O O O W O O Nd O O O O W Nd Nd O Nd W O O O O O O O W O", "tags": "00001001110001000001110011011001110110111000011011000011100110111100100022121212221221212222211121112112212222112212212112211122222111111211111111111111111111111111111111", "positions_angstrom": [[8.664, 9.329, 6.33], [10.185, 8.838, 6.269], [7.684, 6.596, 6.183], [7.259, 2.282, 8.609], [8.023, 9.014, 11.685], [2.057, 10.131, 6.251], [5.978, 1.662, 7.815], [1.61, 7.699, 15.949], [4.825, 7.732, 11.963], [2.806, 2.361, 9.21], [9.453, 3.037, 5.336], [3.985, 9.291, 7.726], [4.941, 5.082, 6.356], [10.393, 0.2, 9.533], [10.035, 4.465, 7.585], [1.264, 8.725, 8.314], [8.048, 9.364, 7.85], [1.68, 3.224, 8.382], [7.469, 8.053, 8.649], [7.462, 3.115, 14.539], [3.605, 7.368, 9.714], [2.539, 0.467, 11.664], [6.226, 5.941, 5.84], [8.746, 0.332, 5.719], [5.25, 4.4, 9.301], [4.126, 6.572, 11.051], [8.416, 2.32, 7.493], [9.334, 1.014, 10.487], [4.118, 3.265, 9.437], [5.539, 1.998, 6.269], [4.389, 0.881, 5.999], [1.225, 4.002, 12.325], [0.092, 8.271, 10.746], [7.903, 1.379, 9.799], [3.386, 0.126, 7.04], [2.55, 1.792, 10.737], [0.372, 4.768, 10.023], [2.026, 5.938, 6.203], [8.999, 10.375, 11.655], [5.084, 9.322, 11.694], [6.723, 3.694, 9.23], [6.88, 1.986, 5.346], [7.811, 8.13, 5.581], [4.512, 8.522, 9.027], [0.859, 4.606, 8.499], [10.013, 2.387, 11.025], [10.381, 3.966, 11.377], [1.22, 8.806, 6.693], [0.903, 6.363, 15.431], [5.159, 5.416, 10.567], [9.922, 4.499, 5.956], [8.8, 5.603, 5.561], [1.813, 5.718, 7.804], [5.887, 7.891, 8.508], [2.141, 5.108, 13.041], [2.898, 5.968, 11.89], [6.58, 9.607, 12.198], [4.932, 5.23, 7.959], [3.539, 5.602, 5.738], [2.071, 9.74, 10.7], [1.602, 0.496, 12.985], [0.9, 5.006, 5.44], [4.915, 9.646, 10.126], [0.776, 9.312, 9.744], [7.809, 8.283, 10.23], [8.688, 8.053, 12.812], [4.967, 3.49, 6.045], [1.839, 7.519, 5.95], [6.577, 7.055, 15.187], [8.409, 1.913, 5.922], [7.998, 6.759, 7.797], [3.024, 1.074, 8.284], [6.184, 5.284, 23.138], [7.296, 3.534, 22.848], [7.085, 8.98, 19.169], [10.018, 0.032, 22.65], [4.208, 5.889, 16.501], [7.627, 1.785, 24.662], [9.126, 5.568, 19.772], [4.818, 1.782, 24.614], [10.016, 3.527, 22.646], [3.52, 0.031, 24.237], [4.894, 3.106, 15.811], [2.048, 0.031, 22.845], [7.298, 0.036, 22.848], [10.026, 5.358, 17.711], [0.933, 1.781, 23.127], [0.32, 3.692, 18.687], [0.934, 8.782, 23.13], [2.376, 8.782, 24.66], [2.375, 1.784, 24.653], [8.772, 3.532, 24.235], [0.934, 5.28, 23.128], [10.028, 3.704, 20.507], [0.178, 1.85, 16.9], [8.148, 0.352, 19.842], [6.185, 8.786, 23.136], [2.846, 3.089, 17.928], [10.416, 7.099, 20.394], [8.882, 8.458, 20.083], [4.768, 0.034, 22.654], [7.149, 5.054, 19.259], [4.784, 7.072, 20.519], [8.772, 0.034, 24.237], [7.629, 5.283, 24.664], [4.447, 10.435, 20.521], [10.07, 1.782, 24.606], [4.819, 5.283, 24.613], [2.047, 7.032, 22.846], [6.182, 1.785, 23.137], [5.723, 0.098, 18.933], [0.384, 1.771, 20.649], [3.521, 7.031, 24.238], [3.518, 3.532, 24.237], [1.15, 9.27, 17.133], [10.015, 7.03, 22.646], [4.818, 8.781, 24.61], [3.625, 8.7, 20.188], [2.375, 5.281, 24.659], [2.25, 2.184, 15.293], [0.351, 10.338, 18.69], [8.774, 7.032, 24.238], [7.628, 8.788, 24.664], [0.769, 8.815, 21.042], [6.838, 1.851, 19.339], [3.529, 5.782, 19.886], [4.767, 7.032, 22.653], [10.07, 5.28, 24.603], [4.767, 3.532, 22.654], [2.047, 3.533, 22.842], [10.07, 8.777, 24.606], [10.219, 2.809, 14.311], [8.055, 9.513, 17.284], [6.084, 8.92, 20.991], [6.46, 7.0, 19.218], [3.163, 4.107, 16.248], [0.767, 5.284, 21.055], [7.296, 7.035, 22.853], [9.934, 10.302, 20.487], [1.607, 1.652, 18.607], [5.863, 4.948, 13.441], [7.595, 1.798, 17.333], [5.744, 1.728, 21.014], [0.325, 7.138, 18.404], [3.069, 4.54, 14.205], [8.136, 3.259, 20.061], [8.119, 5.054, 17.475], [5.762, 3.347, 14.21], [5.514, 8.41, 17.409], [2.535, 0.103, 17.337], [3.863, 0.446, 14.91], [6.145, 0.21, 15.413], [5.99, 5.279, 21.04], [1.324, 5.079, 16.362], [9.803, 6.303, 15.699], [0.514, 1.567, 15.196], [0.428, 8.772, 12.902], [8.204, 5.636, 13.871], [5.051, 2.022, 13.282], [4.001, 3.681, 20.336], [7.705, 0.423, 16.224], [4.13, 8.548, 14.978], [9.193, 4.745, 12.103], [3.95, 10.316, 12.364], [9.01, 0.602, 15.047], [3.023, 1.298, 20.007], [0.759, 10.098, 15.324], [5.83, 3.573, 18.83], [5.081, 7.439, 16.016], [1.147, 6.269, 13.791]]}, "structure_after_r2SCAN": {"cell_angstrom": [10.5, 10.5, 30.0], "elements": "Si O Si Si Si O O O O Si O O Si O O O O O Si O O Si O O Si Si O Si O Si O O O O Si O O Si O Si O O O Si Si O Si Si Si O Si O O O Si O O O O O O O O Si O O O O O Si O O Hf O Hf O O O O O O Hf O O O Hf Hf O Hf O O Hf Hf Hf O O Hf O Hf O O Hf Hf Hf O Hf O O O Hf O O Hf Hf Hf O O O O O O Hf O O Hf O O O O O O O O O O Hf O O Hf Hf O O O O O O O W O O Nd O O O O W Nd Nd O Nd W O O O O O O O W O", "tags": "00001001110001000001110011011001110110111000011011000011100110111100100022121212221221212222211121112112212222112212212112211122222111111211111111111111111111111111111111", "positions_angstrom": [[8.664, 9.329, 6.33], [10.185, 8.838, 6.269], [7.684, 6.596, 6.183], [7.259, 2.282, 8.609], [7.917, 9.01, 11.675], [2.057, 10.131, 6.251], [5.978, 1.662, 7.815], [1.609, 7.618, 15.653], [4.639, 7.744, 11.937], [2.807, 2.367, 9.205], [9.453, 3.037, 5.336], [3.985, 9.291, 7.726], [4.941, 5.082, 6.356], [10.34, 0.177, 9.508], [10.035, 4.465, 7.585], [1.264, 8.725, 8.314], [8.048, 9.364, 7.85], [1.68, 3.224, 8.382], [7.469, 8.053, 8.649], [7.158, 3.246, 14.055], [3.589, 7.351, 9.627], [2.426, 0.478, 11.654], [6.226, 5.941, 5.84], [8.746, 0.332, 5.719], [5.268, 4.395, 9.291], [4.13, 6.553, 10.942], [8.416, 2.32, 7.493], [9.266, 0.98, 10.452], [4.113, 3.278, 9.46], [5.539, 1.998, 6.269], [4.389, 0.881, 5.999], [1.135, 3.909, 12.211], [-0.012, 8.19, 10.626], [7.832, 1.32, 9.776], [3.386, 0.126, 7.04], [2.468, 1.77, 10.702], [0.314, 4.782, 9.992], [2.026, 5.938, 6.203], [8.931, 10.339, 11.618], [4.95, 9.339, 11.723], [6.741, 3.697, 9.215], [6.88, 1.986, 5.346], [7.811, 8.13, 5.581], [4.512, 8.522, 9.027], [0.859, 4.606, 8.499], [9.912, 2.38, 10.943], [10.265, 3.957, 11.306], [1.22, 8.806, 6.693], [0.895, 6.32, 15.066], [5.26, 5.479, 10.5], [9.922, 4.499, 5.956], [8.8, 5.603, 5.561], [1.813, 5.718, 7.804], [5.887, 7.891, 8.508], [2.139, 5.015, 12.751], [2.888, 5.764, 11.553], [6.469, 9.573, 12.198], [4.932, 5.23, 7.959], [3.539, 5.602, 5.738], [1.934, 9.695, 10.78], [1.391, 0.536, 12.925], [0.9, 5.006, 5.44], [4.812, 9.654, 10.148], [0.701, 9.281, 9.721], [7.742, 8.281, 10.229], [8.595, 8.016, 12.762], [4.967, 3.49, 6.045], [1.839, 7.519, 5.95], [6.425, 7.22, 14.878], [8.409, 1.913, 5.922], [7.998, 6.759, 7.797], [3.024, 1.074, 8.284], [5.764, 5.318, 22.501], [6.876, 3.568, 22.211], [6.679, 9.038, 18.523], [9.597, 0.066, 22.013], [4.1, 5.85, 16.075], [7.206, 1.819, 24.025], [8.749, 5.588, 19.093], [4.397, 1.815, 23.977], [9.596, 3.561, 22.009], [3.1, 0.065, 23.6], [4.637, 2.857, 15.324], [1.628, 0.064, 22.208], [6.877, 0.07, 22.212], [9.756, 5.36, 17.14], [0.512, 1.815, 22.49], [-0.034, 3.651, 18.122], [0.514, 8.815, 22.493], [1.956, 8.816, 24.023], [1.955, 1.818, 24.016], [8.352, 3.565, 23.598], [0.514, 5.314, 22.491], [9.587, 3.741, 19.913], [0.03, 1.716, 16.384], [7.732, 0.38, 19.212], [5.765, 8.819, 22.499], [2.57, 3.054, 17.558], [9.989, 7.134, 19.805], [8.473, 8.484, 19.457], [4.348, 0.068, 22.017], [6.775, 5.095, 18.546], [4.387, 7.081, 19.862], [8.351, 0.068, 23.6], [7.208, 5.316, 24.027], [4.037, 10.482, 19.884], [9.65, 1.816, 23.97], [4.398, 5.317, 23.976], [1.626, 7.065, 22.209], [5.762, 1.818, 22.5], [5.301, 0.197, 18.276], [-0.052, 1.811, 20.07], [3.1, 7.064, 23.601], [3.098, 3.565, 23.6], [0.96, 9.165, 16.769], [9.595, 7.064, 22.009], [4.398, 8.815, 23.973], [3.237, 8.726, 19.558], [1.955, 5.315, 24.022], [2.094, 2.168, 14.933], [0.056, 10.366, 18.202], [8.354, 7.066, 23.601], [7.208, 8.822, 24.027], [0.356, 8.833, 20.429], [6.462, 1.888, 18.664], [3.167, 5.772, 19.238], [4.347, 7.066, 22.016], [9.65, 5.314, 23.966], [4.347, 3.566, 22.018], [1.627, 3.567, 22.205], [9.65, 8.811, 23.969], [10.068, 2.777, 13.936], [7.739, 9.537, 16.699], [5.686, 8.963, 20.341], [6.102, 7.015, 18.568], [3.071, 4.023, 15.919], [0.33, 5.313, 20.433], [6.876, 7.069, 22.216], [9.501, 10.307, 19.884], [1.16, 1.729, 18.172], [5.642, 5.202, 13.215], [7.403, 1.835, 16.753], [5.376, 1.782, 20.365], [0.025, 7.17, 17.855], [3.13, 4.427, 13.862], [7.715, 3.322, 19.418], [7.855, 5.08, 16.763], [5.442, 3.489, 13.72], [5.108, 8.546, 16.944], [2.378, -0.007, 16.924], [3.71, 0.425, 14.97], [5.976, 0.291, 14.801], [5.628, 5.292, 20.38], [1.208, 4.986, 15.943], [9.771, 6.325, 15.209], [0.405, 1.466, 14.654], [0.309, 8.64, 12.78], [7.947, 5.625, 13.699], [4.946, 2.412, 12.46], [3.726, 3.666, 19.73], [7.53, 0.467, 15.622], [3.902, 8.547, 14.495], [9.102, 4.775, 12.012], [3.835, 10.391, 12.388], [8.859, 0.598, 14.468], [2.625, 1.375, 19.58], [0.452, 9.91, 15.019], [5.441, 3.616, 18.121], [4.84, 7.471, 15.566], [1.257, 6.269, 13.464]]}, "notes_on_the_results": {"known_limit": "Where our DFT code holds a lanthanide's 4f shell in the core, it uses pslibrary's PAW files with an added f projector. That projector was set by agreement with VASP, so a repeat in VASP isn't wholly independent. "}, "run_times": ["melt and quench of 2 cells with the learned potential PET-MAD, 64 runs (170 atoms): 2,180 to 5,684 s each on 4 vCPUs (AMD EPYC, Intel Xeon).", "r²SCAN relaxation in our DFT code, 128 runs (170 atoms): 143 to 1,262 s each on 16 vCPUs (AMD EPYC, Intel Xeon).", "HSE06 single point in our DFT code, 4 runs (170 atoms): 430 to 771 s each on 16 vCPUs (AMD EPYC, Intel Xeon)."]}